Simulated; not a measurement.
{"material": "amorphous As₂₂Ge₂₁Se₅₁S₆", "nominal_atomic_percent": {"As": 22.0, "Ge": 21.0, "S": 6.0, "Se": 51.0}, "how_its_cells_were_made": "A learned potential (a NEP) cooled 6 melts of about 100 atoms (starting temperature 1200 K) at 0.7 K/ps, under 0.3 GPa, and another, PET-MAD, annealed them. VASP, in r²SCAN+rVV10 without spin, then relaxed each glass's atoms and volume at 0 K. The melts were cooled under a load, which was chosen to bring six trial glasses near their measured densities. So fast a quench leaves more disorder than a real glass has, and the composition may really crystallise or unmix.", "cell": "Number 6 of 6. One cell's values scatter about the glass's.", "atoms_in_the_cell": {"As": 22, "Ge": 21, "S": 6, "Se": 51}, "structure": {"method": "A learned potential's quench, last relaxed in r²SCAN+rVV10 by our DFT code.", "cubic_cell_side_angstrom": 14.204, "positions_angstrom": {"As": [[4.58, 8.13, 12.13], [1.5, 3.11, 7.71], [3.38, 9.79, 13.61], [5.17, 10.39, 7.74], [1.63, 11.37, 10.65], [9.65, 4.48, 7.02], [9.65, 4.47, 9.48], [11.86, 8.41, 13.71], [8.98, 12.36, 13.28], [5.74, 10.82, 13.83], [9.37, 11.22, 11.06], [9.79, 7.75, 7.37], [14.11, 2.61, 11.61], [12.08, 11.08, 4.86], [1.33, 0.86, 10.42], [4.61, 0.44, 2.67], [10.9, 12.01, 2.13], [10.25, 4.58, 1.02], [12.32, 5.88, 13.05], [13.04, 12.9, 6.22], [7.55, 4.71, 4.2], [11.9, 3.48, 9.0]], "Ge": [[12.61, 13.76, 2.43], [5.54, 5.99, 1.76], [13.11, 9.27, 6.18], [9.37, 7.92, 3.31], [13.46, 7.32, 3.2], [4.51, 13.22, 5.56], [2.84, 3.06, 1.3], [9.49, 1.09, 0.96], [6.18, 1.53, 10.44], [0.81, 4.16, 4.12], [8.89, 13.39, 8.75], [8.29, 8.17, 1.02], [2.14, 6.38, 1.72], [9.97, 10.96, 6.07], [0.8, 4.22, 9.9], [4.22, 4.35, 9.47], [12.86, 0.02, 13.5], [12.41, 6.96, 10.84], [1.78, 11.12, 7.13], [4.92, 7.2, 8.77], [5.18, 1.16, 13.3]], "S": [[5.38, 13.97, 11.53], [9.6, 8.64, 13.43], [8.62, 3.15, 1.3], [3.98, 7.5, 1.26], [1.69, 4.7, 0.34], [2.72, 4.41, 11.11]], "Se": [[0.35, 1.07, 8.23], [9.05, 13.44, 2.5], [9.47, 13.29, 6.43], [14.04, 4.06, 6.27], [7.14, 6.3, 0.08], [11.91, 2.03, 10.88], [2.59, 5.72, 3.94], [0.21, 13.27, 0.99], [13.06, 4.98, 3.02], [4.63, 2.16, 8.72], [10.85, 12.79, 9.96], [9.73, 5.74, 4.17], [6.08, 5.66, 10.18], [11.57, 8.61, 2.61], [3.36, 9.6, 6.27], [10.07, 6.87, 9.8], [6.61, 9.48, 12.03], [11.34, 12.01, 13.88], [7.33, 4.29, 6.61], [6.46, 8.34, 7.43], [2.85, 1.32, 13.87], [1.58, 2.14, 3.15], [11.93, 7.24, 6.43], [5.13, 3.63, 1.69], [9.18, 0.47, 12.83], [11.9, 1.54, 1.24], [0.62, 8.15, 4.99], [12.65, 0.47, 4.62], [14.08, 10.12, 8.18], [0.51, 8.01, 1.28], [6.2, 6.7, 3.94], [12.46, 9.24, 11.47], [6.84, 9.96, 1.61], [0.0, 13.15, 11.04], [3.57, 5.64, 7.58], [5.93, 0.84, 4.6], [7.41, 11.86, 9.76], [2.84, 12.43, 8.83], [10.16, 4.99, 12.83], [10.31, 9.93, 8.21], [6.32, 0.14, 0.89], [10.76, 2.28, 7.24], [6.22, 3.05, 12.28], [8.2, 1.46, 9.13], [0.05, 6.47, 9.44], [4.05, 12.41, 3.21], [6.43, 11.75, 6.28], [8.37, 9.57, 4.85], [3.46, 8.59, 10.07], [3.13, 11.88, 12.43], [1.02, 12.41, 5.3]]}}, "density": {"method": "The volume that VASP's r²SCAN+rVV10 gave after the learned potential's quench.", "known_error": "It was about 4% under the measured density in 32 chalcogenide glasses and films.", "g_per_cm3": 4.28}, "thermal_conductivity": {"method": "Calculated by the harmonic theory of Allen and Feldman, in r²SCAN+rVV10 without spin, by our plane-wave PAW DFT code. That relaxed the cell's atoms again at its volume, to 0.003 eV/Å, and found its force constants by perturbation theory, at 300 eV and Γ. They were interpolated to 4×4×4 wavevectors. The long-ranged forces of the Born charges are left out in this cell, and the levels there are smeared by 0.05 eV. A mode's diffusivity sums its couplings to the others by the heat flux, and we gave that sum's delta function a Gaussian's standard deviation of 0.43 meV, which is four spacings of the lower half of the modes. The modes have Bose–Einstein statistics, and the structure is frozen at every temperature. Anharmonicity, the long free paths of sound waves, any electrons' heat and a film's interfaces are left out.", "known_error": "It usually reads low, and it failed its check on changes. For about 35 chalcogenide glasses and films at room temperature, it gave a median of about 0.75 of the measured value, and 0.6 to 1.15 for eight in ten. Most bulk selenides read about 0.7, as did Ge₂Sb₂Te₅, the best-measured film, while one laboratory's films and two Te-rich glasses mostly read high. It followed the changes among bulk Ge–Ga–Se glasses, but among like tellurides it did worse than assuming none. Other temperatures are unchecked, and many such glasses soften or crystallise below 600 K.", "at_300_k_w_per_m_k": 0.154, "along_x_y_and_z_at_300_k_w_per_m_k": [0.156, 0.146, 0.161], "by_temperature_w_per_m_k": {"100 K": 0.138, "150 K": 0.147, "200 K": 0.151, "250 K": 0.153, "300 K": 0.154, "400 K": 0.156, "500 K": 0.156, "600 K": 0.156}, "notes_on_the_results": {"cautions": ["Its response to a field was very uneven, or off by over 10% by the program's estimate, so it was run again without the field."]}}, "run_times": ["r²SCAN+rVV10 relaxation, perturbation theory with a field and Allen–Feldman sums in our DFT code (100 atoms): 1,664 s on 16 vCPUs (AMD EPYC).", "r²SCAN+rVV10 relaxation, perturbation theory and Allen–Feldman sums in our DFT code (100 atoms): 965 s on 16 vCPUs (AMD EPYC)."]}